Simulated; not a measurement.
{"film": "borosilicate glass with four B to 15 Si", "guest": "Ba", "method": "Plane-wave PAW DFT in our DFT code, at Γ, in fixed periodic cells with one added atom of the guest. Many starts were proposed by a learned potential, and r²SCAN found every structure here, with a cutoff of 330 eV, coarse grids and a held total spin. Energies are single points at those structures, with a free spin and the program's search for lower electronic states, in r²SCAN, r²SCAN+rVV10 and PBEsol at 570 eV, and in HSE06 and DD-PBE0 at 510 eV. (The cutoffs are smooth, and the program's warnings quote their upper ends, 10% higher.) Another method may prefer another site, spin or path than r²SCAN's. DD-PBE0 is PBE0 with 1/ε∞ of exact exchange, here 0.47. A full shell with a wide gap was tested for a magnetic state only in r²SCAN. There is no spin–orbit coupling, and no thermal or zero-point term. A cell's highest filled and lowest empty Kohn–Sham levels are given where they lie at the guest, shifted for its images, which can put them outside the gap.", "cells": "The film is modelled by 5 periodic cells, with no surface, which were chosen from 12 for a low energy and a wide gap. Each was built from chosen groups, with no dangling bond, by Wooten, Winer and Weaire's bond switching on our own rough springs, at a chosen 2.12 g/cm³, so its chemistry is assumed, and a deposited film has more defects. The learned potential PET-MAD-S 1.6 then relaxed each, with or without a brief anneal, and kept whichever of 40 or more local disturbances lowered it, and r²SCAN+rVV10 relaxed it to zero stress. This record uses 2 of them.", "check_against_measurements": "We found no measured energy of solution or charge level to check these against. Ten ions' bonds in silica, two silicate glasses and As₂Se₃ were a mean of 3.7% from those in X-ray absorption, and mostly too long, which missed our mark of 3%. The measured ions have compensating charges nearby, which these lack, and six are in a glass of another composition.", "known_errors": "Cells scatter by a median 0.14 eV, and in 10 trials another seed's first search moved the stablest energy by a mean of 0.15 eV (each about 6% of a typical one), and at worst by 0.65 eV. In cells four times as large, 9 energies at charge +1 moved by a mean of 0.02 eV (about 1%), 16 at +2 by 0.10 eV (2%), and 10 at higher charges by 0.25 eV (5%), and at worst by 0.53 eV. About a tenth of charged sites have a potential that is centred away from the guest, and can be further off. VASP's r²SCAN, at the same structures, differed from 21 energies of solution by a mean of 0.04 eV (1.5%). A search twice as hard found a site over 0.1 eV lower for 16 of 81 charges, and ended that much higher for 3. Real films have rarer and deeper sites, and other defects, than a few small cells do, and their density may differ.", "film_alone": {"atoms_in_a_cell": {"Si": 30, "B": 8, "O": 72}, "density_g_per_cm3": 2.11, "r²SCAN_permittivity_at_Γ_as_a_median_of_three_cells": {"static": 3.62, "optical": 2.11}, "gap_at_Γ_eV": {"r²SCAN": 6.36, "r²SCAN+rVV10": 6.22, "PBEsol": 5.68, "HSE06": 7.48, "DD-PBE0": 10.54}}, "definitions": "An energy of solution is that of moving one atom from its own crystal (bcc Ba, relaxed in each semilocal method on a dense mesh), or from the vacuum, to the lowest site found in a cell. Any electrons go to or from the middle of that method's gap. A real contact sets another Fermi level, and each eV higher adds the charge × 1 eV, so a negative energy needn't mean that the metal dissolves. A charge is the whole cell's, and needn't be the guest's oxidation state. Its images are corrected by Kumagai and Oba's scheme. Charges from 0 to +2 were tried. A learned potential relaxed over 100 starts in a cell, in its voids and its bonds, and at each charge r²SCAN relaxed the lowest few and some others. The guest replaces no atom, so a slow reaction with the film could end lower. A charge has values only if r²SCAN leaves no loose electron, hole or spin in the film in at least half of the cells, though the film's own bonds may take up or give a pair of electrons. A level under 0 or over the gap lies in a band. Two of the film's atoms count as bonded up to 0.33 Å over their covalent radii's sum, unless both are Si, Ge, B or P and they share two or more N, O or C neighbours. A bond is listed as broken or made only if their distance also changes by over 0.5 Å, and a metal's contacts with metals, Si or Ge aren't listed.", "stablest_charge_at_mid-gap": {"r²SCAN": "+2", "r²SCAN+rVV10": "+2", "PBEsol": "+2", "HSE06": "+2", "DD-PBE0": "+2"}, "its_mean_energy_of_solution_eV": {"from_its_crystal": {"r²SCAN": -2.79, "r²SCAN+rVV10": -3.1, "PBEsol": -2.43}, "from_the_free_atom": {"r²SCAN": -4.8, "r²SCAN+rVV10": -5.29, "PBEsol": -4.55, "HSE06": -4.9, "DD-PBE0": -5.82}}, "references'_moments_μB": {"an_atom_of_its_crystal": {"r²SCAN": 0.0, "r²SCAN+rVV10": 0.1, "PBEsol": 0.0}}, "mean_charge_levels_over_the_valence_edge_eV": {"r²SCAN": {"+2/0": 4.08}, "r²SCAN+rVV10": {"+2/0": 4.06}, "PBEsol": {"+2/0": 3.6}, "HSE06": {"+2/0": 4.99}, "DD-PBE0": {"+2/0": 7.03}}, "methods_agree_on": {"the_stablest_charge": true, "the_sign_from_its_crystal": true, "the_sign_from_the_free_atom": true}, "by_charge": {"0": {"mean_from_its_crystal_eV": {"r²SCAN": -0.99, "r²SCAN+rVV10": -1.21, "PBEsol": -0.9}, "mean_from_the_free_atom_eV": {"r²SCAN": -3.0, "r²SCAN+rVV10": -3.4, "PBEsol": -3.02, "HSE06": -2.41, "DD-PBE0": -2.3}, "r²SCAN_lowest_sites": {"cell 1": {"from_its_crystal_eV": -0.86, "film's_bonds_changed": {"broken": {"Si–O": 1}, "made": {"B–O": 1}}, "neighbours_Å": "O 2.54, O 2.67, O 2.90, O 2.94, O 3.16, O 3.21", "guest's_Bader_charge_e": 1.7, "cell's_moment_μB": 0, "highest_filled_level": {"over_the_film's_valence_edge_eV": 3.2, "share_on_the_guest": 0.03}, "atoms_within_3.6_Å_of_the_guest_xyz": "O -1.71 -1.89 -0.05; O -1.11 -0.96 -2.24; O 2.46 -1.55 0.01; O 1.88 -0.30 2.23; B -2.20 -1.68 -1.46; O -0.84 2.63 -1.55; O -1.56 2.66 0.90; Si 1.44 -2.96 0.17; O 1.11 -2.95 -1.48; Si 3.11 -0.93 1.34"}, "cell 2": {"from_its_crystal_eV": -1.12, "film's_bonds_changed": {"broken": {"B–O": 1}, "made": {"B–B": 1}}, "neighbours_Å": "O 2.33, O 2.67, O 3.01, O 3.09, O 3.12, O 3.37", "guest's_Bader_charge_e": 1.69, "cell's_moment_μB": 0, "atoms_within_3.6_Å_of_the_guest_xyz": "O 2.21 0.59 -0.46; O -1.25 0.49 -2.31; O -0.53 2.95 0.23; O -1.95 -1.81 -1.58; O 1.56 -2.04 1.78; O 1.09 -3.17 -0.35; O -0.81 2.10 2.60; B -0.52 1.67 -2.98; B 1.24 1.56 -2.93"}}}, "+1": {"mean_from_its_crystal_eV": {"r²SCAN": -1.45, "r²SCAN+rVV10": -1.71, "PBEsol": -1.17}, "mean_from_the_free_atom_eV": {"r²SCAN": -3.46, "r²SCAN+rVV10": -3.91, "PBEsol": -3.29, "HSE06": -3.13, "DD-PBE0": -3.53}, "r²SCAN_lowest_sites": {"cell 1": {"from_its_crystal_eV": -1.32, "charge_correction_in_that_eV": 0.57, "film's_bonds_changed": "none", "neighbours_Å": "O 2.67, O 2.84, O 2.89, O 2.98, O 3.11, O 3.21, O 3.29", "guest's_Bader_charge_e": 1.54, "cell's_moment_μB": 1.0, "guest's_Hirshfeld_moment_μB": 0.31, "atoms_within_3.6_Å_of_the_guest_xyz": "O -2.29 -0.91 -1.02; O 0.08 -2.83 -0.25; O 0.32 2.81 -0.57; O 0.45 -2.05 2.11; B -1.50 -1.32 -2.21; O -2.09 2.30 -0.01; O -1.19 1.82 -2.36; O 2.64 -0.71 1.83; Si -1.18 2.93 -1.20; Si -0.19 -3.30 1.28"}, "cell 2": {"from_its_crystal_eV": -1.58, "charge_correction_in_that_eV": 0.59, "film's_bonds_changed": "none", "neighbours_Å": "O 2.69, O 2.70, O 2.77, O 2.81, O 2.90, O 2.90, O 2.95, O 3.20", "guest's_Bader_charge_e": 1.72, "cell's_moment_μB": 1.0, "guest's_Hirshfeld_moment_μB": 0.01, "atoms_within_3.6_Å_of_the_guest_xyz": "O 0.47 -0.86 2.51; O -2.01 0.40 1.76; O -2.70 0.41 -0.44; O -0.05 -2.67 0.88; O 1.82 1.95 1.14; O 1.38 2.14 -1.39; O 0.78 -1.33 -2.52; O -0.79 -2.69 -1.53; B -3.02 0.65 0.89; Si 0.69 -2.45 2.31; Si 2.03 2.96 -0.12; B 0.10 -2.54 -2.55"}}}, "+2": {"mean_from_its_crystal_eV": {"r²SCAN": -2.79, "r²SCAN+rVV10": -3.1, "PBEsol": -2.43}, "mean_from_the_free_atom_eV": {"r²SCAN": -4.8, "r²SCAN+rVV10": -5.29, "PBEsol": -4.55, "HSE06": -4.9, "DD-PBE0": -5.82}, "r²SCAN_lowest_sites": {"cell 1": {"from_its_crystal_eV": -2.55, "charge_correction_in_that_eV": 1.92, "film's_bonds_changed": "none", "neighbours_Å": "O 2.76, O 2.89, O 2.95, O 2.96, O 2.99, O 3.02, O 3.09, O 3.19", "guest's_Bader_charge_e": 1.76, "cell's_moment_μB": 0, "atoms_within_3.6_Å_of_the_guest_xyz": "O 0.56 -2.67 0.40; O -2.63 1.18 -0.23; O -0.90 2.60 1.05; O -0.38 1.68 -2.41; O 2.19 0.95 1.79; O 2.40 -1.46 1.09; O 2.08 1.36 -1.84; O -2.93 -1.26 -0.03; B 1.91 -2.68 0.72; O 0.93 -0.46 -3.26; Si 1.03 1.14 -3.06; Si -2.19 2.72 0.04"}, "cell 2": {"from_its_crystal_eV": -3.02, "charge_correction_in_that_eV": 1.9, "film's_bonds_changed": "none", "neighbours_Å": "O 2.73, O 2.83, O 2.83, O 2.85, O 2.87, O 2.92, O 2.96, O 3.04", "guest's_Bader_charge_e": 1.75, "cell's_moment_μB": 0, "atoms_within_3.6_Å_of_the_guest_xyz": "O -2.65 0.40 -0.53; O 0.00 -2.65 0.98; O 0.31 -0.84 2.68; O -2.22 0.41 1.73; O 1.40 2.12 -1.34; O 0.85 -1.24 -2.50; O 1.89 1.94 1.20; O -0.65 -2.60 -1.42; B -3.13 0.64 0.73; B 0.20 -2.46 -2.49; Si 0.65 -2.44 2.45"}}}}, "doubts": ["Some of these results are doubtful; see the notes after them."], "notes_on_the_results": {"doubts": ["At charge +1 in cell 2, in r²SCAN, r²SCAN+rVV10, PBEsol and HSE06, an electron lies in the film, away from the guest.", "At charge +1 in cell 2, in DD-PBE0, much of the spin lies in the film, away from the guest."]}, "run_times": ["the guest's starting places, by geometry alone, 2 runs: 13 to 16 s each on 4 vCPUs (AMD EPYC 9755).", "relaxations with a learned potential, and not DFT, 12 runs (111 atoms): 7 to 34 s each on one shared H100.", "relaxations at each charge, in r²SCAN at the searches' cutoff, in our DFT code, 2 runs (111 atoms): 96 to 115 s each on one H100.", "single points in r²SCAN, then r²SCAN+rVV10, then PBEsol, with the search for lower states, in our DFT code, 8 runs (110 to 111 atoms): 58 to 369 s each on 8 vCPUs (AMD EPYC, AMD EPYC 9755).", "single points in HSE06, then DD-PBE0, with the search for lower states, in our DFT code, 2 runs (110 atoms): 16 to 19 s each on one H200.", "single points in HSE06, then DD-PBE0, with the search for lower states, in our DFT code, 6 runs (111 atoms): 15 to 41 s each on one H100.", "relaxations of the film with the guest taken out, in r²SCAN at the searches' cutoff, in our DFT code, 2 runs (110 atoms): 399 to 581 s each on 4 vCPUs (AMD EPYC 9755).", "single points in r²SCAN, with the search for lower states, in our DFT code, 2 runs (110 atoms): 73 to 128 s each on 8 vCPUs (AMD EPYC 9755).", "the free atom in r²SCAN, in our DFT code (1 atoms): 441 s on 8 vCPUs (AMD EPYC).", "the free atom in r²SCAN+rVV10, in our DFT code (1 atoms): 303 s on 8 vCPUs (AMD EPYC).", "the free atom in PBEsol, in our DFT code (1 atoms): 15 s on 8 vCPUs (AMD EPYC).", "the free atom in HSE06, in our DFT code (1 atoms): 33 s on 8 vCPUs (AMD EPYC).", "the free atom in DD-PBE0, in our DFT code (1 atoms): 110 s on 8 vCPUs (AMD EPYC).", "the guest's own crystal, relaxed in r²SCAN, in our DFT code (1 atoms): 53 s on 8 vCPUs (AMD EPYC).", "the guest's own crystal, relaxed in r²SCAN+rVV10, in our DFT code (1 atoms): 241 s on 8 vCPUs (AMD EPYC).", "the guest's own crystal, relaxed in PBEsol, in our DFT code (1 atoms): 17 s on 8 vCPUs (AMD EPYC)."]}